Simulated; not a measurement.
{"formula": "NiTeS", "space_group": "Pmn2_1", "property": "Bader charges", "method": {"name": "r²SCAN, with Bader's analysis of the density", "program": "our DFT code", "known_error": "In our tests on over 100 crystals, our DFT code's and VASP's mean charges of an element differed by 0.01 e in the median, and by about 0.3 e at most, in perchlorates, where our DFT code's match a calculation with all the electrons."}, "notes": ["A Bader charge is not an oxidation state: in a salt it's usually smaller, and in an alloy it also counts how the atoms share the space.", "Our own script averages the atoms' charges, and gives any maximum of the density on a bond between two like atoms of a non-metal or metalloid to those atoms.", "The values leave out spin–orbit coupling.", "The remaining notes are on the crystal's structure and ground state.", "A non-collinear magnetic order, of which none was calculated, may be lower.", "r²SCAN's large moments can open a gap in a chalcogenide or pnictide of Fe, Co or Ni that is really a metal, as FeSe is, though a real gap may also be over twice as wide.", "r²SCAN can choose the wrong magnetic order, or give one to a crystal that really has none."], "caution": "The crystal's structure or ground state is in some doubt; see the notes after the results.", "structure": {"cell": {"a": 3.787, "b": 5.052, "c": 6.106}, "sites": [["Ni", "2a", 0, 0.2177, 0], ["Te", "2a", 0, 0.4459, 0.3837], ["S", "2a", 0, 0.0524, 0.6228]], "relaxed_in": "r²SCAN", "starting_structure": "a calculated one from the Alexandria database"}, "values": {"mean_charges_e": {"Ni": 0.52, "Te": 0.18, "S": -0.7}, "mean_basin_volumes_Å3": {"Ni": 11.8, "Te": 25.4, "S": 21.2}}, "ground_state": {"method": "r²SCAN", "program": "our DFT code", "energy_above_hull_meV_per_atom": 112, "magnetic_order": "antiferromagnetic"}, "notes_on_the_results": {"notes": ["The remaining notes are on the crystal's structure and ground state.", "In its magnetic order, a distortion strains the crystal by up to 0.8% and shifts atoms by up to 0.06 Å, which is averaged out in the structure that is given."]}, "run_times": {"this_property": ["Our DFT code, r²SCAN single point with Bader charges (12 atoms, 160 k-points, spin-polarised): 43 s on 16 vCPUs (Intel Xeon)."]}}